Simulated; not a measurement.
{"formula": "NaCoH2BP2O9", "space_group": "P2_1/c", "property": "effective masses", "method": {"name": "r²SCAN+U without spin–orbit coupling or phonons, as the bare bands' conductivity masses, averaged over each edge's carriers at 300 K", "program": "The DFT code and BoltzTraP2 26.3.1"}, "notes": ["A carrier's mass is the harmonic mean over directions.", "The distance to the next band is the least at one k-point, among the states within 0.1 eV of the edge.", "A density-of-states mass is that of one band with both spins which would hold as many carriers.", "The moments are held in their order, which a real crystal may have lost at 300 K. Another order, even of nearly the same energy, can halve or double a heavy mass.", "Values are capped at 50 mₑ. A heavier mass is only rough, and the interpolation's noise can make it far too light.", "These masses can depend strongly on the U, and with the same U two codes differed by a quarter in one of our tests. Real carriers in such a crystal may hop as small polarons, which are left out.", "Coordinates of k are in the reciprocal axes of the conventional cell.", "The remaining notes are on the crystal's structure and ground state.", "In our tests on oxides, the gap in r²SCAN with a U missed measured ones by 0.5 eV on average, and was about as often too wide as too narrow.", "r²SCAN+U can choose the wrong magnetic order, or give one to a crystal that really has none."], "caution": "Some of these results are doubtful; see the notes after them.", "structure": {"cell": {"a": 6.52, "b": 11.348, "c": 9.622, "beta": 107.44}, "sites": [["Na", "4e", 0.0722, 0.187, 0.0527], ["Co", "4e", 0.3815, 0.0758, 0.5992], ["H", "4e", 0.2597, 0.6718, 0.709], ["H", "4e", 0.423, 0.6391, 0.2271], ["B", "4e", 0.2681, 0.5468, 0.3488], ["P", "4e", 0.077, 0.5627, 0.8166], ["P", "4e", 0.4684, 0.1733, 0.9332], ["O", "4e", 0.0324, 0.5481, 0.2748], ["O", "4e", 0.0702, 0.1143, 0.605], ["O", "4e", 0.1046, 0.6557, 0.7014], ["O", "4e", 0.301, 0.5301, 0.9123], ["O", "4e", 0.3065, 0.6441, 0.4541], ["O", "4e", 0.3177, 0.066, 0.9285], ["O", "4e", 0.3642, 0.2248, 0.4835], ["O", "4e", 0.3951, 0.5579, 0.2486], ["O", "4e", 0.4926, 0.6934, 0.7137]], "relaxed_in": "r²SCAN+U (U = 2.3 eV on Co)", "starting_structure": "a calculated one from the Materials Project"}, "values": {"electron_mass_mₑ": "over 50", "electron_masses_by_direction_mₑ": {"at 12° from [10−1]": "over 50", "at 11° from [101]": "over 50", "along b": "over 50"}, "electron_density_of_states_mass_mₑ": 20, "effective_density_of_conduction_states_at_300_K_per_cm3": 2.3e+21, "conduction_bottom_at": "Γ", "distance_to_the_next_conduction_band_of_its_spin_eV": 0.0, "distance_to_the_conduction_bottom_of_the_other_spin_eV": 1.26, "hole_mass_mₑ": 19, "hole_masses_by_direction_mₑ": {"along b": 14, "along c": 17, "normal to the bc plane": "over 50"}, "hole_density_of_states_mass_mₑ": 8.0, "effective_density_of_valence_states_at_300_K_per_cm3": 5.7e+20, "valence_top_at": "zone-boundary point k = (0.5, 0, 0)", "distance_to_the_next_valence_band_of_its_spin_eV": 0.0, "distance_to_the_valence_top_of_the_other_spin_eV": 0.51}, "ground_state": {"method": "r²SCAN+U", "program": "dft", "energy_above_hull_meV_per_atom": 0, "magnetic_order": "ferromagnetic", "kind_of_order_is_decided_in_this_method": false}, "notes_on_the_results": {"notes": ["The conduction band comes within 0.02 eV of its bottom at the zone-boundary point k = (0.5, 0, 0) too.", "Electrons, whose edge lies at Γ: 210 mₑ at 12° from [10−1], 390 at 11° from [101] and 510 along b, with a harmonic mean of 330. Their band comes within 0.02 eV of that edge at the zone-boundary point k = (0.5, 0, 0), where the gap counts as direct. Their density-of-states mass, that of one band with both spins which would hold as many carriers as all their valleys do, is 20.5 mₑ. At the edge's own wavevector, the next band of its spin lies 0.02 eV higher. Among the states within 0.1 eV of the edge, that vertical distance falls to zero. The other spin's edge lies about 1.26 eV higher.", "Holes, whose edge lies at the zone-boundary point k = (0.5, 0, 0): 13.5 mₑ along b, 16.6 along c and 50 normal to the bc plane, with a harmonic mean of 19.5. Their density-of-states mass, that of one band with both spins which would hold as many carriers as all their valleys do, is 7.99 mₑ. At the edge's own wavevector, the next band of its spin lies 0.15 eV lower. Among the states within 0.1 eV of the edge, that vertical distance falls to zero. The other spin's edge lies about 0.51 eV lower.", "The remaining notes are on the crystal's structure and ground state.", "The magnetic order is undecided, since the lowest states are too close to rank with confidence."], "on_the_method": {"known_error": "We have no test on magnets or on bands as narrow as its electrons' and holes', whose masses depend strongly on the functional and the U, and whose real carriers often hop as small polarons."}}, "run_times": {"this_property": ["r²SCAN+U single point with band energies, 8 runs (64 atoms, 72 k-points, spin-polarised): from 46 s (bands at 1 k-point) to 4.0 min (bands at 160 k-points) on 16 vCPUs, summing to 19 min.", "BoltzTraP2, band interpolation and Boltzmann transport (64 atoms, 12 bands, 115 irreducible k-points): 5 s on 4 vCPUs (AMD EPYC).", "Together these used 5.2 vCPU-hours."]}}